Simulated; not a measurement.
{"property": "XPS core-level shifts at a defect", "host": "β-Ga₂O₃", "formula": "Ga2O3", "space_group": "C2/m", "defect": "Al on a site of Ga next to Hf on a site of Ga", "symbol": "Al_Ga–Hf_Ga(+1)", "charge": 1, "series": ["Core-level shifts of Al in β-Ga₂O₃", "Core-level shifts of Hf in β-Ga₂O₃", "Core-level shifts of the host's atoms around a guest on a site of Ga next to Hf on a site of Ga in β-Ga₂O₃"], "method": "Every value is calculated by DFT, and not measured, in the plane-wave PAW program VASP 6.6.1. The cell has 170 sites, on a lattice from r²SCAN in our DFT code, with one mean-value k-point, a cutoff of 410 eV, a finer grid for the density than usual and the PAW files Al_GW, Ga_d_GW, Hf_sv_GW and O. The start is the lowest state of this charge in an earlier search of many sites, shapes and spins, in r²SCAN and HSE06. Its relaxation is in the meta-GGA r²SCAN, as a closed shell. That state's bonds, charges and core levels are used to choose at most three atoms, within 5.5 Å of the defect. On that structure, r²SCAN, the screened hybrid HSE06 and the GGA PBEsol give each one's binding energy as the difference of two total energies (ΔSCF), without and with a whole core hole. Its electron leaves the cell, the valence electrons relax, and the atoms and the other core electrons are held. The hole has no spin, and there is no spin–orbit coupling. Such an energy holds a constant of the PAW file, so only its shift is given, from a reference in the same supercell. Our own code aligns each cell with the perfect one by its far atoms' core levels, and takes out the potential of a charged defect's images, as Kumagai and Oba's point charges (Phys. Rev. B 89, 195205) in the crystal's calculated static permittivity. Bader charges are from critic2, with the smooth valence density summed in the whole density's basins, so they can differ from all-electron ones. The warm-ups start from neutral atoms' density, which in a charged cell draws a harmless warning from VASP's mixer (BRMIX).", "definitions": "A positive shift is to a higher binding energy. It's that between two peaks of one sample, with one Fermi level, in the limit of few defects. A defect that moves the Fermi level also moves all the peaks together, which isn't counted. A charged defect's own potential is counted, with no screening by free carriers or by a nearby defect of the other sign. The initial-state part is from the Kohn–Sham core level in the ground state, and the screening part is the rest, which is negative where the electrons screen the hole better than at the reference. The final state is the one that an SCF with a closed shell reached, and there are no satellites, widths or intensities. Few atoms lie beside a dilute defect, so a shift doesn't show that its peak could be seen. A small v is a vacancy.", "lab_check": "This method missed its lab check, whose mark was a mean miss of 25%. On 36 shifts of a host's atom with one or two known bonds changed, r²SCAN's mean miss was 0.63 eV, or 56% of the measured shifts' mean size (59% in HSE06 and 52% in PBEsol). Of the 34 that were measured at 0.3 eV or more, it gave 33 the right sign and 1 almost no shift, but it gave the smaller shift of Si–H in silicon the wrong sign. All are lines of O, C, Si, Ge or As, so no metal's line was checked, and none was measured at a lone defect in a bulk crystal. They are of the same bond at a surface, at an interface or in a film, where its strain, screening and charge differ. Our shift was too large in 13 of the 14 where our defect was charged (mostly O–H), and too small in 15 of the 22 where it was neutral. On 6 shifts between two forms of a guest, mostly in heavily doped or implanted samples, r²SCAN's mean miss was 2.55 eV (89%), with every sign right. Most of that miss is from two shifts in SiO₂ between forms of opposite charge, which it made about 2.5 times too large.", "known_error": "In our tests in r²SCAN, a cell about twice as large moved 35 shifts at 16 charged defects by a mean 0.02 eV (1.5% of their mean size) and at most 0.08, and 12 shifts at 6 neutral ones by a mean 0.04 eV (6%) and at most 0.15, at a deep defect in silicon. A cutoff of 600 eV with harder PAW files for the light elements moved 20 shifts by a mean 0.01 eV (0.7%). Like atoms' core levels in the perfect cells differ by up to 0.04 eV, and mostly by under 0.01, so a shift of under 0.1 eV means little. Searching 61 defects again, with three times the random moves, found a lower state at 7 of their 183 stable charges (4%).", "notes": ["In our tests on a few gas molecules, the frozen core of this PAW file for Al put two Al 2p shifts a mean 0.15 eV (12%) off all-electron ΔSCF's in PySCF.", "In our tests on a few gas molecules, this PAW file for Hf, with its frozen core, made Hf 4f shifts from the HfO₂ molecule's line about 0.3 eV (19%) larger than all-electron ΔSCF's in PySCF."], "lines": [{"line": "Al 2p", "atom": "Al1", "which": "the defect's own Al", "neighbours_in_r²SCAN": "6 O at 1.86 to 2.04 Å", "Bader_charge_in_r²SCAN_e": 2.53, "against": "the line of Al_Ga(0) in the same crystal", "shift_eV": {"r²SCAN": 0.48, "HSE06": 0.49, "PBEsol": 0.46}, "agreement_between_methods": "The three methods agree on the sign. They span 0.03 eV, or 6% of their mean size.", "parts_in_r²SCAN_eV": {"initial_state": 0.48, "screening": 0.0}, "alignment_and_images_included_in_r²SCAN_eV": 0.36, "reference_sites_in_r²SCAN": [{"neighbours": "6 O at 1.88 to 2.00 Å", "Bader_charge_e": 2.53}]}, {"line": "Hf 4f", "atom": "Hf2", "which": "the defect's own Hf", "neighbours_in_r²SCAN": "6 O at 2.01 to 2.16 Å", "Bader_charge_in_r²SCAN_e": 2.65, "against": "the line of Hf_Ga(+1) in the same crystal", "shift_eV": {"r²SCAN": 0.03, "HSE06": 0.03, "PBEsol": 0.03}, "agreement_between_methods": "The three methods agree that it's within 0.1 eV of zero. They span 0.00 eV.", "parts_in_r²SCAN_eV": {"initial_state": 0.02, "screening": 0.01}, "alignment_and_images_included_in_r²SCAN_eV": -0.01, "reference_sites_in_r²SCAN": [{"neighbours": "6 O at 2.01 to 2.15 Å", "Bader_charge_e": 2.65}]}, {"line": "O 1s", "atom": "O5", "which": "the O whose bonds the defect changes most, or one of several such, which is on or near a site of its own, 1.9 Å from the nearest part of the defect", "neighbours_in_r²SCAN": "1 Ga at 1.86 Å, 1 Al at 1.92 Å and 1 Hf at 2.02 Å", "Bader_charge_in_r²SCAN_e": -1.39, "against": "the line of O on the same kind of site in the perfect crystal", "shift_eV": {"r²SCAN": 0.7, "HSE06": 0.71, "PBEsol": 0.66}, "shift_from_the_mean_line_of_all_its_sites_eV": {"r²SCAN": 0.48, "HSE06": 0.48, "PBEsol": 0.44}, "agreement_between_methods": "The three methods agree on the sign. They span 0.05 eV, or 7% of their mean size.", "parts_in_r²SCAN_eV": {"initial_state": 0.55, "screening": 0.15}, "alignment_and_images_included_in_r²SCAN_eV": 0.36, "reference_sites_in_r²SCAN": [{"share": 0.33, "neighbours": "4 Ga at 1.87 to 2.08 Å", "Bader_charge_e": -1.31, "shift_from_the_mean_eV": 0.1}, {"share": 0.33, "neighbours": "3 Ga at 1.84 to 1.94 Å", "Bader_charge_e": -1.3, "shift_from_the_mean_eV": 0.12}, {"is_this_atom's": true, "share": 0.33, "neighbours": "3 Ga at 1.84 to 1.94 Å", "Bader_charge_e": -1.3, "shift_from_the_mean_eV": -0.22}]}], "structure_in_r²SCAN": {"shape": "One Al lies on a 6-fold site of Ga, with 6 O at 1.86 to 2.04 Å. One Hf lies on a 6-fold site of Ga, with 6 O at 2.01 to 2.16 Å. Those two atoms are 3.10 Å apart. The site of Ga that holds Al is of kind 2 of 2, which has 6 O at 1.94 to 2.07 Å in the perfect crystal. The site of Ga that holds Hf is of kind 2 of 2, which has 6 O at 1.94 to 2.07 Å in the perfect crystal.", "largest_force_eV_per_Å": 0.03, "triplet_above_the_closed_shell_at_this_structure_and_k_point_eV": 3.65, "nearest_and_most_shifted_atoms": {"columns": "atom, x, y and z (Å from the defect's middle), Bader charge (e), and initial-state shift (eV; Al 2p, Ga 2p, Hf 4f and O 1s) from its own site in the perfect crystal, or for one of the defect's own atoms from its reference", "rows": ["Al1 -0.001 1.549 0.051 +2.53 +0.48", "Hf2 0.001 -1.549 -0.051 +2.65 +0.02", "O3 0.336 2.961 -1.107 -1.40 +0.13", "O4 -1.848 1.471 -0.293 -1.39 +0.24", "O5 0.332 0.104 -1.162 -1.39 +0.55", "O6 1.841 1.467 0.675 -1.39 +0.24", "O7 -0.166 2.945 1.399 -1.39 +0.22", "O8 0.369 -3.159 -1.204 -1.30 +0.65", "O9 -1.998 -1.562 -0.333 -1.30 +0.61", "O10 -0.166 0.032 1.411 -1.40 +0.40", "O11 1.966 -1.551 0.701 -1.33 +0.41", "O12 -0.152 -3.086 1.445 -1.33 +0.43", "Ga13 0.014 4.523 0.015 +2.00 +0.25", "Ga14 1.729 3.003 2.100 +2.00 +0.28", "Ga15 0.010 -4.680 0.024 +2.00 +0.47", "Ga16 1.762 -0.014 2.127 +2.00 +0.44", "O17 -1.082 -1.555 -3.131 -1.30 +0.50", "Ga18 -0.105 0.002 -2.972 +1.92 +0.48", "Ga19 -0.114 -3.116 -2.997 +1.92 +0.45"]}, "references": {"Al_Ga(0)": "One Al lies on a 6-fold site of Ga, with 6 O at 1.88 to 2.00 Å. The site of Ga that holds Al is of kind 2 of 2, which has 6 O at 1.94 to 2.07 Å in the perfect crystal.", "Hf_Ga(+1)": "One Hf lies on a 6-fold site of Ga, with 6 O at 2.01 to 2.15 Å. The site of Ga that holds Hf is of kind 2 of 2, which has 6 O at 1.94 to 2.07 Å in the perfect crystal."}, "primitive_cell_Å": ["0.0000 3.0398 0.0000", "-1.3888 0.0000 5.6410", "6.1283 -1.5199 0.0022"], "supercell_matrix": [[-2, -2, -1], [-4, 1, 0], [1, -1, -2]], "nearest_image_Å": 12.6}, "run_times": ["r²SCAN relaxation in VASP, with core levels and a triplet's single point, 3 runs (170 atoms): 1,563 to 2,228 s each on 16 vCPUs (AMD EPYC, Intel Xeon).", "r²SCAN relaxation of the perfect cell in VASP, with core levels (170 atoms): 1,010 s on 16 vCPUs (AMD EPYC).", "r²SCAN single point in VASP, and its Bader charges in critic2, 4 runs (170 atoms): 614 to 876 s each on 16 vCPUs (AMD EPYC, Intel Xeon).", "r²SCAN single points without a core hole and with each, in VASP, from a semilocal warm-up, 4 runs (170 atoms): 685 to 2,103 s each on 16 vCPUs (AMD EPYC).", "HSE06 single point without a core hole, in VASP, from a semilocal warm-up, 4 runs (170 atoms): 2,395 to 3,384 s each on 16 vCPUs (AMD EPYC).", "HSE06 single point with a core hole, in VASP, from a semilocal warm-up, 8 runs (170 atoms): 2,524 to 3,826 s each on 16 vCPUs (AMD EPYC, Intel Xeon).", "PBEsol single points without a core hole and with each, in VASP, from a semilocal warm-up, 4 runs (170 atoms): 481 to 1,319 s each on 16 vCPUs (AMD EPYC).", "PBEsol single point without a core hole, in VASP, from a semilocal warm-up (170 atoms): 371 s on 16 vCPUs (AMD EPYC)."]}